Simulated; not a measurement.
{"formula": "NaSbTeSe", "space_group": "R3m", "property": "spin–orbit splittings at the band edges", "method": {"name": "r²SCAN with spin–orbit coupling", "program": "dft", "known_error": "In our tests on 11 semiconductors with no atom heavier than tellurium, r²SCAN's split-off energies were typically 5% under the measured ones (in Carrier and Wei, arXiv:cond-mat/0403409), while its gaps are usually too narrow, and its spin splittings have had only one test against measurement (Sakano et al., arXiv:1205.3005)."}, "notes": ["The bands, and so the gap, were made self-consistent with spin–orbit coupling, with no atom moved.", "Coordinates of k are in the reciprocal axes of the conventional cell.", "The remaining notes are on the crystal's structure and ground state.", "Without spin–orbit coupling, a narrow gap in r²SCAN+rVV10 of a compound of Sb, Te, Hg or Tl can be too wide as well as too narrow.", "With spin–orbit coupling a gap in r²SCAN+rVV10 is usually too narrow, so it needn't be nearer the real one than the gap without."], "structure": {"cell": {"a": 4.241, "c": 21.702}, "sites": [["Na", "3a", 0, 0, 0], ["Sb", "3a", 0, 0, 0.485], ["Te", "3a", 0, 0, 0.2347], ["Se", "3a", 0, 0, 0.7445]], "relaxed_in": "r²SCAN+rVV10", "starting_structure": "a calculated one from the Alexandria database"}, "values": {"r²SCAN_gap_without_the_coupling_eV": 1.1, "r²SCAN_gap_with_the_coupling_eV": 0.93, "valence_top_at": "near k = (0.17, 0.17, 0)", "conduction_bottom_at": "near k = (0.01, 0, 1.5)", "valence_spin_splitting_meV": 83, "conduction_spin_splitting_meV": 18, "conduction_spin_splitting_coefficient_α_eV_Å": 0.75}, "ground_state": {"method": "r²SCAN+rVV10", "program": "dft", "energy_above_hull_meV_per_atom": 15, "magnetic_order": "none"}, "notes_on_the_results": {"notes": ["Without the coupling, neither edge is a threefold level that lies clear of the other bands, so no split-off energy is given.", "Spins at the valence edge: the band's two branches lie 83 meV apart. The edge is a valley away from the k-points at which time reversal makes them meet, so it has no linear coefficient. Of such points the band comes nearest to the edge at the zone-boundary point k = (0, 0, 1.5), 270 meV lower, near which its branches part by 2αk, with α of 0.27 eV Å across [0 0 1] and next to nothing along it.", "Spins at the conduction edge: the band's two branches lie 18 meV apart. The edge lies 0.012 Å⁻¹ from the zone-boundary point k = (0, 0, 1.5), where time reversal makes them meet, and 4.6 meV lower than the band there. Near that point they part by 2αk, with a linear coefficient α of 0.75 eV Å across [0 0 1] and next to nothing along it. The spins circle round the point at right angles to k, in Rashba's pattern. Their component along any one axis makes up at most 50% of their squared length, with each direction of k weighted by its splitting squared. Rashba's pattern makes up 100% of the spins' squared length, with the same weights."]}, "run_times": {"this_property": ["r²SCAN single point, 2 runs (4 atoms): 5 s (108 k-points) and 7 s (392 k-points) on 4 vCPUs (Intel Xeon).", "r²SCAN single point with band energies, 3 runs (4 atoms, 108 k-points): from 5 s (bands at 23 k-points) to 9 s (bands at 69 k-points) on 4 vCPUs (Intel Xeon), summing to 21 s.", "r²SCAN+SOC single point with band energies (4 atoms, 108 k-points, with a search for the band edges over many further k-points): 9 s on 16 vCPUs (Intel Xeon).", "Together these used 4.6 vCPU-minutes."]}}